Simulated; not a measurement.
{"formula": "Sr4La2Sb3O2", "space_group": "I4/mmm", "property": "Bader charges", "method": {"name": "r²SCAN+rVV10, with Bader's analysis of the density", "program": "our DFT code", "known_error": "In our tests on over 100 crystals, our DFT code's and VASP's mean charges of an element differed by 0.01 e in the median, and by about 0.3 e at most, in perchlorates, where our DFT code's match a calculation with all the electrons."}, "notes": ["Sites are numbered by element in the order of the structure's list, and are given only where an element's atoms differ by 0.05 e or more.", "A Bader charge is not an oxidation state: in a salt it's usually smaller, and in an alloy it also counts how the atoms share the space.", "Our own script averages the atoms' charges, and gives any maximum of the density on a bond between two like atoms of a non-metal or metalloid to those atoms.", "Electrons between the atoms, as in an electride, count as an atom's unless the density has a maximum there.", "The values leave out spin–orbit coupling."], "structure": {"cell": {"a": 4.917, "c": 26.419}, "sites": [["Sr", "8g", 0, 0.5, 0.0842], ["La", "4e", 0, 0, 0.3056], ["Sb", "2a", 0, 0, 0], ["Sb", "4e", 0, 0, 0.1785], ["O", "4e", 0, 0, 0.3931]], "relaxed_in": "r²SCAN+rVV10", "starting_structure": "a calculated one from the Alexandria database"}, "values": {"mean_charges_e": {"Sr": 1.4, "La": 1.64, "Sb": -1.98, "O": -1.47}, "charges_of_unlike_sites_e": {"Sb1": -2.04, "Sb2": -1.95}, "mean_basin_volumes_Å3": {"Sr": 19.2, "La": 26.0, "Sb": 52.3, "O": 16.9}}, "ground_state": {"method": "r²SCAN+rVV10", "program": "our DFT code", "energy_above_hull_meV_per_atom": 61, "magnetic_order": "none"}, "run_times": {"this_property": ["Our DFT code, r²SCAN+rVV10 single point with Bader charges (11 atoms, 288 k-points): 33 s on 4 vCPUs (AMD EPYC)."]}}